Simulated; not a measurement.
{"formula": "Zn2Sn2Sb3P", "space_group": "C2", "property": "dielectric response", "method": {"name": "r²SCAN perturbation theory for the field, and r²SCAN+rVV10 finite displacements for the vibrations, at 0 K", "program": "dft", "known_error": "In our tests against measurements, in r²SCAN, electronic permittivities of main-group and closed-shell compounds were typically 4% too high (65 crystals), and static ones under 20 were 4% off (85, mostly measured at room temperature)."}, "notes": ["In our tests on crystals that have gaps under 1.5 eV and no Pb or Bi, the electronic permittivity was up to 40% off.", "The indices and the reflectance, at normal incidence, hold well below the gap and above the vibrations, and the polarisability is by Clausius and Mossotti's relation. A single permittivity is a mean over directions, and the single index and the reflectance follow from the mean electronic permittivity. The principal indices are listed lowest first, and the birefringence is their spread.", "Tensors have x along a and y in the plane of a and b, and a Born tensor is that of the atom at its site's listed position, with a row for each direction of the field. An element's sites are numbered in the structure's order.", "The listed frequencies are harmonic, at Γ and transverse, with each degenerate set given once. Stability away from Γ wasn't calculated.", "The static permittivity is for a cell that keeps its shape, so it leaves out any part from a piezoelectric strain.", "The remaining notes are on the crystal's structure and ground state.", "The ground state's two gaps alone don't show whether spin–orbit coupling has inverted the bands.", "With spin–orbit coupling a gap in r²SCAN+rVV10 is usually too narrow, unless the bands are inverted, so it needn't be nearer the real one than the gap without."], "caution": "Some of these results are doubtful; see the notes after them.", "structure": {"cell": {"a": 13.663, "b": 6.126, "c": 6.108, "beta": 116.38}, "sites": [["Zn", "4c", 0.1148, 0, 0.8399], ["Sn", "4c", 0.1212, 0.4611, 0.3856], ["Sb", "2a", 0, 0.7525, 0], ["Sb", "4c", 0.2494, 0.7282, 0.7824], ["P", "2b", 0, 0.2131, 0.5]], "relaxed_in": "r²SCAN+rVV10", "starting_structure": "a calculated one from the Open Quantum Materials Database"}, "values": {"static_permittivity": 17.6, "electronic_permittivity": 15.9, "ionic_permittivity": 1.72, "refractive_index": 3.99, "principal_refractive_indices": [3.789, 3.966, 4.201], "birefringence": 0.412, "reflectance_below_the_gap": 0.359, "electronic_polarisability_Å3_per_formula_unit": 45.5, "static_permittivity_tensor": [[19.2, 0, -1.0], [0, 17.3, 0], [-1.0, 0, 16.5]], "electronic_permittivity_tensor": [[17.3, 0, -1.0], [0, 15.7, 0], [-1.0, 0, 14.7]], "born_charges_e": [{"site": "Zn", "mean": 1.67, "tensor": [[1.73, 0.01, -0.03], [0.08, 1.67, -0.18], [0.03, 0.14, 1.62]]}, {"site": "Sn", "mean": 1.95, "tensor": [[2.02, 0.3, 0.03], [0, 1.9, 0.21], [-0.05, -0.37, 1.93]]}, {"site": "Sb1", "mean": -1.49, "tensor": [[-1.56, 0, 0.8], [0, -1.54, 0], [0.51, 0, -1.36]]}, {"site": "Sb2", "mean": -1.53, "tensor": [[-1.54, 0.34, -0.44], [0.29, -1.54, -0.01], [-0.3, 0.31, -1.51]]}, {"site": "P", "mean": -2.7, "tensor": [[-2.87, 0, 0.08], [0, -2.53, 0], [0.12, 0, -2.71]]}], "infrared_active_frequencies_cm-1": [52, 52, 74, 74, 77, 80, 152, 153, 155, 156, 166, 179, 182, 187, 191, 192, 195, 195, 307, 310, 321], "permittivity_that_each_adds": [0.01, 0.04, 0.04, 0.0, 0.02, 0.08, 0.0, 0.05, 0.01, 0.02, 0.01, 0.0, 0.07, 0.04, 0.0, 0.24, 0.22, 0.21, 0.25, 0.2, 0.21], "other_optical_frequencies_cm-1": [], "highest_polar_longitudinal_frequency_cm-1": 328}, "ground_state": {"method": "r²SCAN+rVV10", "program": "dft", "energy_above_hull_meV_per_atom": 21, "magnetic_order": "none"}, "notes_on_the_results": {"notes": ["The least direct gap is only 0.31 eV in r²SCAN, whose gaps are usually too narrow, so the electronic permittivity and the figures that follow from it may be too large. In our tests r²SCAN's ε∞ was 7% above measurement in GaAs, but 29% in Cu₂O, whose band edge has d states.", "Of the 1.72 that the ions add to the mean permittivity, 0.25 comes from the vibration at 307 cm⁻¹ (kinetic energy 86% P and 12% Sn), 0.24 from that at 192 cm⁻¹ (46% Sb and 43% Zn) and 0.22 from that at 195 cm⁻¹ (42% Sb, 29% Zn and 28% Sn). The polar vibrations' mean frequency, weighted by what each adds and taken over inverse squares, is 174 cm⁻¹. That leaves out those under 74 cm⁻¹, which together add only 0.05.", "The lowest optical vibration's kinetic energy is 45% Sb, 32% Sn and 21% Zn, and the highest one's 82% P and 17% Zn.", "Spin–orbit coupling may invert the bands, and these values, which leave it out, could then be far off.", "The remaining notes are on the crystal's structure and ground state.", "In r²SCAN+rVV10, a gap as narrow as this crystal's is often half the real one, or less."]}, "run_times": {"this_property": ["r²SCAN+rVV10 finite-difference Γ-point phonons with their ground state (8 atoms, 200 k-points): 3.2 min on 16 vCPUs (AMD EPYC).", "r²SCAN DFPT permittivity and Born charges with their ground state (8 atoms, 200 k-points, further k-points of its own for the field's response): 23 min on 4 vCPUs (Intel Xeon Platinum 8375C).", "Together these used 2.4 vCPU-hours."]}}